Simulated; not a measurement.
{"series": "on several surfaces: Ni(CO)₄ dissociates at its bond to CO", "what_changes": "the surface", "about": "These values are gathered from the members' own records, and the series may have further members that aren't given here. A pair of members is compared in the methods that have both. The methods disagree on it if two put it in opposite orders, each by more than any stated margin, and it's otherwise too close to tell if one is within that margin. Signs are counted likewise. A percentage is null where the mean size is within the margin. Agreement between methods doesn't show that they're right.", "quantities": [{"quantity": "the barrier from the lowest earlier minimum on the surface to the saddle, in eV", "methods_and_checks": [{"for": ["bare Al(111)", "bare Cu(111)", "bare Ir(111)", "bare Mo(110)", "bare Pt(111)", "bare Rh(111)", "bare Ru(0001)", "bare Ta(110)", "bare W(110)"], "about": "Plane-wave PAW DFT on slabs in the DFT code, with no zero-point terms. A learned potential proposed the structures, r²SCAN+rVV10 converged them, and any other method is a single point on those. This sort of step missed our check against measurements. Against 10 barriers from the gas to the dissociation of H₂, CH₄ and NH₃ on elemental metals, derived from experiments, r²SCAN+rVV10 was off by 0.34 eV on average (55% of their mean size), and too low in 9. Of 24 differences over 0.3 eV between those cases, r²SCAN+rVV10 had the right sign in 24, and was off by 0.26 eV (35%) on average. Most of the references are for a rigid face, where ours relaxes. That of H₂ on Ru is on the way in from the gas, where ours is a later saddle. No precursor was checked. RPBE has no dispersion term, so can put a state that dispersion binds, as it does a large adsorbed molecule, far too high. The methods' agreement is therefore also counted without it."}, {"for": ["bare Co(0001)"], "about": "Plane-wave PAW DFT on slabs in the DFT code, with no zero-point terms. A learned potential proposed the structures, r²SCAN+rVV10 converged them, and any other method is a single point on those. This sort of step missed our check against measurements. Against 10 barriers from the gas to the dissociation of H₂, CH₄ and NH₃ on elemental metals, derived from experiments, r²SCAN+rVV10 was off by 0.34 eV on average (55% of their mean size), and too low in 9. Of 24 differences over 0.3 eV between those cases, r²SCAN+rVV10 had the right sign in 24, and was off by 0.26 eV (35%) on average. Most of the references are for a rigid face, where ours relaxes. That of H₂ on Ru is on the way in from the gas, where ours is a later saddle. No precursor was checked. The methods' agreement is therefore also counted without them."}], "members": [{"member": "bare Al(111)", "note": "Its value was withheld."}, {"member": "bare Co(0001)", "r²SCAN+rVV10": 0.0, "rev-vdW-DF2": 0.01, "RPBE": 0.02}, {"member": "bare Cu(111)", "r²SCAN+rVV10": 0.08, "rev-vdW-DF2": 0.09, "RPBE": 0.1}, {"member": "bare Ir(111)", "r²SCAN+rVV10": 0.02, "rev-vdW-DF2": 0.03, "RPBE": 0.02}, {"member": "bare Mo(110)", "note": "A path with no barrier was found. "}, {"member": "bare Pt(111)", "note": "Its own record lists a doubt.", "r²SCAN+rVV10": 0.03, "rev-vdW-DF2": 0.04, "RPBE": 0.03}, {"member": "bare Rh(111)", "note": "A path with no barrier was found."}, {"member": "bare Ru(0001)", "note": "Other bonds changed too, so its value isn't this step's."}, {"member": "bare Ta(110)", "r²SCAN+rVV10": 0.6, "rev-vdW-DF2": 0.47, "RPBE": 0.26}, {"member": "bare W(110)", "note": "Its own record lists a doubt.", "r²SCAN+rVV10": 0.2, "rev-vdW-DF2": 0.2, "RPBE": 0.14}], "agreement": {"margin": 0.03, "rev-vdW-DF2 against r²SCAN+rVV10": {"on_each_member's_sign": {"agree": 3, "disagree": 0, "too_close_to_tell": 3}, "on_each_pair's_order": {"agree": 12, "disagree": 0, "too_close_to_tell": 3}, "mean_difference": -0.015, "mean_absolute_difference_as_percent_of_the_mean_size": 18.3, "mean_absolute_difference_in_changes_between_members_as_percent_of_their_mean_size": 20.3}, "RPBE against r²SCAN+rVV10": {"on_each_member's_sign": {"agree": 3, "disagree": 0, "too_close_to_tell": 3}, "on_each_pair's_order": {"agree": 12, "disagree": 0, "too_close_to_tell": 3}, "mean_difference": -0.06, "mean_absolute_difference_as_percent_of_the_mean_size": 47.3, "mean_absolute_difference_in_changes_between_members_as_percent_of_their_mean_size": 56.8}}}, {"quantity": "the largest rise on the whole way from the reactants to the products, any desorption included, in eV", "methods_and_checks": [{"for": ["bare Al(111)", "bare Cu(111)", "bare Ir(111)", "bare Mo(110)", "bare Pt(111)", "bare Rh(111)", "bare Ru(0001)", "bare Ta(110)", "bare W(110)"], "about": "Plane-wave PAW DFT on slabs in the DFT code, with no zero-point terms. A learned potential proposed the structures, r²SCAN+rVV10 converged them, and any other method is a single point on those. This sort of step missed our check against measurements. Against 10 barriers from the gas to the dissociation of H₂, CH₄ and NH₃ on elemental metals, derived from experiments, r²SCAN+rVV10 was off by 0.34 eV on average (55% of their mean size), and too low in 9. Of 24 differences over 0.3 eV between those cases, r²SCAN+rVV10 had the right sign in 24, and was off by 0.26 eV (35%) on average. Most of the references are for a rigid face, where ours relaxes. That of H₂ on Ru is on the way in from the gas, where ours is a later saddle. No precursor was checked. RPBE has no dispersion term, so can put a state that dispersion binds, as it does a large adsorbed molecule, far too high. The methods' agreement is therefore also counted without it."}, {"for": ["bare Co(0001)"], "about": "Plane-wave PAW DFT on slabs in the DFT code, with no zero-point terms. A learned potential proposed the structures, r²SCAN+rVV10 converged them, and any other method is a single point on those. This sort of step missed our check against measurements. Against 10 barriers from the gas to the dissociation of H₂, CH₄ and NH₃ on elemental metals, derived from experiments, r²SCAN+rVV10 was off by 0.34 eV on average (55% of their mean size), and too low in 9. Of 24 differences over 0.3 eV between those cases, r²SCAN+rVV10 had the right sign in 24, and was off by 0.26 eV (35%) on average. Most of the references are for a rigid face, where ours relaxes. That of H₂ on Ru is on the way in from the gas, where ours is a later saddle. No precursor was checked. The methods' agreement is therefore also counted without them."}], "members": [{"member": "bare Al(111)", "note": "Its value was withheld."}, {"member": "bare Co(0001)", "r²SCAN+rVV10": 0.0, "rev-vdW-DF2": 0.01, "RPBE": 0.02}, {"member": "bare Cu(111)", "r²SCAN+rVV10": 0.08, "rev-vdW-DF2": 0.09, "RPBE": 0.92}, {"member": "bare Ir(111)", "r²SCAN+rVV10": 0.02, "rev-vdW-DF2": 0.03, "RPBE": 0.02}, {"member": "bare Mo(110)", "note": "A path with no barrier was found. The rise from the adsorbed complex is unknown."}, {"member": "bare Pt(111)", "note": "Its own record lists a doubt.", "r²SCAN+rVV10": 0.03, "rev-vdW-DF2": 0.04, "RPBE": 0.03}, {"member": "bare Rh(111)", "note": "No saddle was found. Its own record lists a doubt.", "r²SCAN+rVV10": 0.0}, {"member": "bare Ru(0001)", "note": "Other bonds changed too, so its value isn't this step's."}, {"member": "bare Ta(110)", "r²SCAN+rVV10": 0.6, "rev-vdW-DF2": 0.47, "RPBE": 0.26}, {"member": "bare W(110)", "note": "Its own record lists a doubt.", "r²SCAN+rVV10": 0.2, "rev-vdW-DF2": 0.2, "RPBE": 0.14}], "agreement": {"margin": 0.03, "rev-vdW-DF2 against r²SCAN+rVV10": {"on_each_member's_sign": {"agree": 3, "disagree": 0, "too_close_to_tell": 3}, "on_each_pair's_order": {"agree": 12, "disagree": 0, "too_close_to_tell": 3}, "mean_difference": -0.015, "mean_absolute_difference_as_percent_of_the_mean_size": 18.3, "mean_absolute_difference_in_changes_between_members_as_percent_of_their_mean_size": 20.3}, "RPBE against r²SCAN+rVV10": {"on_each_member's_sign": {"agree": 3, "disagree": 0, "too_close_to_tell": 3}, "on_each_pair's_order": {"agree": 10, "disagree": 2, "too_close_to_tell": 3}, "mean_difference": 0.0767, "mean_absolute_difference_as_percent_of_the_mean_size": 135.5, "mean_absolute_difference_in_changes_between_members_as_percent_of_their_mean_size": 171.0}}}, {"quantity": "the saddle's energy from the gas, in eV", "methods_and_checks": [{"for": ["bare Al(111)", "bare Cu(111)", "bare Ir(111)", "bare Mo(110)", "bare Pt(111)", "bare Rh(111)", "bare Ru(0001)", "bare Ta(110)", "bare W(110)"], "about": "Plane-wave PAW DFT on slabs in the DFT code, with no zero-point terms. A learned potential proposed the structures, r²SCAN+rVV10 converged them, and any other method is a single point on those. This sort of step missed our check against measurements. Against 10 barriers from the gas to the dissociation of H₂, CH₄ and NH₃ on elemental metals, derived from experiments, r²SCAN+rVV10 was off by 0.34 eV on average (55% of their mean size), and too low in 9. Of 24 differences over 0.3 eV between those cases, r²SCAN+rVV10 had the right sign in 24, and was off by 0.26 eV (35%) on average. Most of the references are for a rigid face, where ours relaxes. That of H₂ on Ru is on the way in from the gas, where ours is a later saddle. No precursor was checked. RPBE has no dispersion term, so can put a state that dispersion binds, as it does a large adsorbed molecule, far too high. The methods' agreement is therefore also counted without it."}, {"for": ["bare Co(0001)"], "about": "Plane-wave PAW DFT on slabs in the DFT code, with no zero-point terms. A learned potential proposed the structures, r²SCAN+rVV10 converged them, and any other method is a single point on those. This sort of step missed our check against measurements. Against 10 barriers from the gas to the dissociation of H₂, CH₄ and NH₃ on elemental metals, derived from experiments, r²SCAN+rVV10 was off by 0.34 eV on average (55% of their mean size), and too low in 9. Of 24 differences over 0.3 eV between those cases, r²SCAN+rVV10 had the right sign in 24, and was off by 0.26 eV (35%) on average. Most of the references are for a rigid face, where ours relaxes. That of H₂ on Ru is on the way in from the gas, where ours is a later saddle. No precursor was checked. The methods' agreement is therefore also counted without them."}], "members": [{"member": "bare Al(111)", "note": "Its own record lists a doubt. Its saddle is very loose, or another motion's.", "r²SCAN+rVV10": -0.34, "rev-vdW-DF2": -0.35, "RPBE": 0.96}, {"member": "bare Co(0001)", "r²SCAN+rVV10": -2.97, "rev-vdW-DF2": -2.88, "RPBE": -1.2}, {"member": "bare Cu(111)", "r²SCAN+rVV10": -1.12, "rev-vdW-DF2": -0.55, "RPBE": 0.92}, {"member": "bare Ir(111)", "r²SCAN+rVV10": -4.0, "rev-vdW-DF2": -3.36, "RPBE": -1.84}, {"member": "bare Mo(110)", "note": "A path with no barrier was found. "}, {"member": "bare Pt(111)", "note": "Its own record lists a doubt.", "r²SCAN+rVV10": -3.36, "rev-vdW-DF2": -2.74, "RPBE": -1.16}, {"member": "bare Rh(111)", "note": "A path with no barrier was found."}, {"member": "bare Ru(0001)", "note": "Its own record lists a doubt. Its path starts with a bond already parted, so its barrier may be only a later part's.", "r²SCAN+rVV10": -4.22, "rev-vdW-DF2": -3.72, "RPBE": -2.2}, {"member": "bare Ta(110)", "r²SCAN+rVV10": -6.94, "rev-vdW-DF2": -5.88, "RPBE": -3.82}, {"member": "bare W(110)", "note": "Its own record lists a doubt.", "r²SCAN+rVV10": -5.0, "rev-vdW-DF2": -4.36, "RPBE": -2.47}], "agreement": {"margin": 0.03, "rev-vdW-DF2 against r²SCAN+rVV10": {"on_each_member's_sign": {"agree": 8, "disagree": 0}, "on_each_pair's_order": {"agree": 27, "disagree": 1}, "mean_difference": 0.514, "mean_absolute_difference_as_percent_of_the_mean_size": 14.8, "mean_absolute_difference_in_changes_between_members_as_percent_of_their_mean_size": 15.3}, "RPBE against r²SCAN+rVV10": {"on_each_member's_sign": {"agree": 6, "disagree": 2}, "on_each_pair's_order": {"agree": 27, "disagree": 1}, "mean_difference": 2.14, "mean_absolute_difference_as_percent_of_the_mean_size": 61.3, "mean_absolute_difference_in_changes_between_members_as_percent_of_their_mean_size": 24.6}}}, {"quantity": "the adsorption energy, in eV", "methods_and_checks": [{"for": ["bare Al(111)", "bare Cu(111)", "bare Ir(111)", "bare Mo(110)", "bare Pt(111)", "bare Rh(111)", "bare Ta(110)", "bare W(110)"], "about": "Plane-wave PAW DFT on slabs in the DFT code, with no zero-point terms. A learned potential proposed the structures, r²SCAN+rVV10 converged them, and any other method is a single point on those. This sort of step missed our check against measurements. Against 10 barriers from the gas to the dissociation of H₂, CH₄ and NH₃ on elemental metals, derived from experiments, r²SCAN+rVV10 was off by 0.34 eV on average (55% of their mean size), and too low in 9. Of 24 differences over 0.3 eV between those cases, r²SCAN+rVV10 had the right sign in 24, and was off by 0.26 eV (35%) on average. Most of the references are for a rigid face, where ours relaxes. That of H₂ on Ru is on the way in from the gas, where ours is a later saddle. No precursor was checked. RPBE has no dispersion term, so can put a state that dispersion binds, as it does a large adsorbed molecule, far too high. The methods' agreement is therefore also counted without it."}, {"for": ["bare Co(0001)"], "about": "Plane-wave PAW DFT on slabs in the DFT code, with no zero-point terms. A learned potential proposed the structures, r²SCAN+rVV10 converged them, and any other method is a single point on those. This sort of step missed our check against measurements. Against 10 barriers from the gas to the dissociation of H₂, CH₄ and NH₃ on elemental metals, derived from experiments, r²SCAN+rVV10 was off by 0.34 eV on average (55% of their mean size), and too low in 9. Of 24 differences over 0.3 eV between those cases, r²SCAN+rVV10 had the right sign in 24, and was off by 0.26 eV (35%) on average. Most of the references are for a rigid face, where ours relaxes. That of H₂ on Ru is on the way in from the gas, where ours is a later saddle. No precursor was checked. The methods' agreement is therefore also counted without them."}], "members": [{"member": "bare Al(111)", "note": "Its own record lists a doubt.", "r²SCAN+rVV10": -0.49, "rev-vdW-DF2": -0.48, "RPBE": 0.79}, {"member": "bare Co(0001)", "r²SCAN+rVV10": -2.97, "rev-vdW-DF2": -2.89, "RPBE": -1.23}, {"member": "bare Cu(111)", "r²SCAN+rVV10": -1.2, "rev-vdW-DF2": -0.65, "RPBE": 0.83}, {"member": "bare Ir(111)", "r²SCAN+rVV10": -4.02, "rev-vdW-DF2": -3.39, "RPBE": -1.85}, {"member": "bare Mo(110)", "note": "Its own record lists a doubt.", "r²SCAN+rVV10": -5.07, "rev-vdW-DF2": -4.6, "RPBE": -2.49}, {"member": "bare Pt(111)", "note": "Its own record lists a doubt.", "r²SCAN+rVV10": -3.39, "rev-vdW-DF2": -2.78, "RPBE": -1.19}, {"member": "bare Rh(111)", "note": "Its own record lists a doubt.", "r²SCAN+rVV10": -3.95, "rev-vdW-DF2": -3.43, "RPBE": -1.88}, {"member": "bare Ta(110)", "r²SCAN+rVV10": -7.54, "rev-vdW-DF2": -6.36, "RPBE": -4.08}, {"member": "bare W(110)", "note": "Its own record lists a doubt.", "r²SCAN+rVV10": -5.21, "rev-vdW-DF2": -4.56, "RPBE": -2.61}], "agreement": {"margin": 0.03, "rev-vdW-DF2 against r²SCAN+rVV10": {"on_each_member's_sign": {"agree": 9, "disagree": 0}, "on_each_pair's_order": {"agree": 33, "disagree": 3}, "mean_difference": 0.522, "mean_absolute_difference_as_percent_of_the_mean_size": 13.9, "mean_absolute_difference_in_changes_between_members_as_percent_of_their_mean_size": 15.1}, "RPBE against r²SCAN+rVV10": {"on_each_member's_sign": {"agree": 7, "disagree": 2}, "on_each_pair's_order": {"agree": 33, "disagree": 2, "too_close_to_tell": 1}, "mean_difference": 2.24, "mean_absolute_difference_as_percent_of_the_mean_size": 59.5, "mean_absolute_difference_in_changes_between_members_as_percent_of_their_mean_size": 27.8}}}, {"quantity": "the reaction energy, in eV", "methods_and_checks": [{"for": ["bare Al(111)", "bare Cu(111)", "bare Ir(111)", "bare Mo(110)", "bare Pt(111)", "bare Rh(111)", "bare Ru(0001)", "bare Ta(110)", "bare W(110)"], "about": "Plane-wave PAW DFT on slabs in the DFT code, with no zero-point terms. A learned potential proposed the structures, r²SCAN+rVV10 converged them, and any other method is a single point on those. This sort of step missed our check against measurements. Against 10 barriers from the gas to the dissociation of H₂, CH₄ and NH₃ on elemental metals, derived from experiments, r²SCAN+rVV10 was off by 0.34 eV on average (55% of their mean size), and too low in 9. Of 24 differences over 0.3 eV between those cases, r²SCAN+rVV10 had the right sign in 24, and was off by 0.26 eV (35%) on average. Most of the references are for a rigid face, where ours relaxes. That of H₂ on Ru is on the way in from the gas, where ours is a later saddle. No precursor was checked. RPBE has no dispersion term, so can put a state that dispersion binds, as it does a large adsorbed molecule, far too high. The methods' agreement is therefore also counted without it."}, {"for": ["bare Co(0001)"], "about": "Plane-wave PAW DFT on slabs in the DFT code, with no zero-point terms. A learned potential proposed the structures, r²SCAN+rVV10 converged them, and any other method is a single point on those. This sort of step missed our check against measurements. Against 10 barriers from the gas to the dissociation of H₂, CH₄ and NH₃ on elemental metals, derived from experiments, r²SCAN+rVV10 was off by 0.34 eV on average (55% of their mean size), and too low in 9. Of 24 differences over 0.3 eV between those cases, r²SCAN+rVV10 had the right sign in 24, and was off by 0.26 eV (35%) on average. Most of the references are for a rigid face, where ours relaxes. That of H₂ on Ru is on the way in from the gas, where ours is a later saddle. No precursor was checked. The methods' agreement is therefore also counted without them."}], "members": [{"member": "bare Al(111)", "note": "Its own record lists a doubt.", "r²SCAN+rVV10": -0.9, "rev-vdW-DF2": -0.83, "RPBE": 0.18}, {"member": "bare Co(0001)", "r²SCAN+rVV10": -3.21, "rev-vdW-DF2": -3.16, "RPBE": -1.59}, {"member": "bare Cu(111)", "r²SCAN+rVV10": -1.73, "rev-vdW-DF2": -1.2, "RPBE": 0.23}, {"member": "bare Ir(111)", "r²SCAN+rVV10": -4.48, "rev-vdW-DF2": -3.86, "RPBE": -2.36}, {"member": "bare Mo(110)", "note": "Its own record lists a doubt.", "r²SCAN+rVV10": -5.26, "rev-vdW-DF2": -4.72, "RPBE": -2.77}, {"member": "bare Pt(111)", "note": "Its own record lists a doubt.", "r²SCAN+rVV10": -3.77, "rev-vdW-DF2": -3.18, "RPBE": -1.59}, {"member": "bare Rh(111)", "note": "Its own record lists a doubt.", "r²SCAN+rVV10": -4.27, "rev-vdW-DF2": -3.79, "RPBE": -2.17}, {"member": "bare Ru(0001)", "note": "Its own record lists a doubt. Its path starts with a bond already parted, so its barrier may be only a later part's.", "r²SCAN+rVV10": -4.58, "rev-vdW-DF2": -4.1, "RPBE": -2.68}, {"member": "bare Ta(110)", "r²SCAN+rVV10": -8.54, "rev-vdW-DF2": -7.24, "RPBE": -5.05}, {"member": "bare W(110)", "note": "Its own record lists a doubt.", "r²SCAN+rVV10": -5.39, "rev-vdW-DF2": -4.76, "RPBE": -2.92}], "agreement": {"margin": 0.03, "rev-vdW-DF2 against r²SCAN+rVV10": {"on_each_member's_sign": {"agree": 10, "disagree": 0}, "on_each_pair's_order": {"agree": 44, "disagree": 0, "too_close_to_tell": 1}, "mean_difference": 0.529, "mean_absolute_difference_as_percent_of_the_mean_size": 12.6, "mean_absolute_difference_in_changes_between_members_as_percent_of_their_mean_size": 15.1}, "RPBE against r²SCAN+rVV10": {"on_each_member's_sign": {"agree": 8, "disagree": 2}, "on_each_pair's_order": {"agree": 43, "disagree": 1, "too_close_to_tell": 1}, "mean_difference": 2.14, "mean_absolute_difference_as_percent_of_the_mean_size": 50.8, "mean_absolute_difference_in_changes_between_members_as_percent_of_their_mean_size": 29.2}}}]}